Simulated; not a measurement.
{"formula": "Hf6MnGa2", "space_group": "P-62m", "property": "magnetic ground state among collinear orders", "method": {"name": "r²SCAN", "program": "dft", "known_error": "On metals of V to Ni other than oxides and halides in our tests, it told rightly whether a magnet has a net moment or is an antiferromagnet in 82 of 96, made strong magnets' net moments 14% too large on average, and gave moments to 13 of 22 that have no magnetic order. Its competing phases and elements may have used any of our builds. Put on one zero, their energies agreed within 0.13 meV per atom in nine of ten, but about one magnetic run in fifty ended in another state."}, "notes": ["The moments are spins alone, and a site's is that within a sphere whose radius is about 0.4 of its atom's shortest bond.", "A label such as Hf1 counts that element's sites, in the structure's order.", "The values with spin–orbit coupling rest on a further run, with no atom moved and the spins started along c. All the others leave it out.", "Plain r²SCAN's moments in the antiferromagnetic metals that we tested were about right where the measured ones are large, but 1 to 2 μB too high where those are about 2 μB or less. Plain r²SCAN also gives moments, small or large, to many metals that have no magnetic order."], "caution": "Some of these results are doubtful; see the notes after them.", "structure": {"cell": {"a": 7.688, "c": 3.425}, "sites": [["Hf", "3f", 0.3935, 0, 0], ["Hf", "3g", 0.7421, 0, 0.5], ["Mn", "1a", 0, 0, 0], ["Ga", "2d", "1/3", "2/3", 0.5]], "relaxed_in": "r²SCAN", "starting_structure": "a calculated one from the Alexandria database"}, "values": {"magnetic_order": "antiferromagnetic", "kind_of_order_is_decided_in_this_method": false, "net_moment_μB_per_formula_unit": 0.0, "site_moments_μB": {"Hf1": [0.25, -0.25, 0.16, -0.16], "Mn": [2.48, -2.48]}, "with_spin_orbit": {"sizes_of_spin_moments_μB": {"Hf": {"from": 0.0, "to": 0.25}, "Mn": 2.48}}, "without_it_on_the_same_k_points": {"sizes_of_spin_moments_μB": {"Hf": {"from": 0.0, "to": 0.25}, "Mn": 2.48}}, "list_of_orders": [{"order": "parallel spins", "energy_meV_per_magnetic_atom": 0}, {"order": "spins opposed in none of the Mn–Mn pairs at 3.46 Å and 2/3 at 7.64 Å", "energy_meV_per_magnetic_atom": 2.2}, {"order": "the ground state's order (spins opposed in all of the Mn–Mn pairs at 3.46 Å and 2/3 at 7.64 Å)", "energy_meV_per_magnetic_atom": 24}, {"order": "spins opposed in half of the Mn–Mn pairs at 3.46 Å and none at 7.64 Å", "energy_meV_per_magnetic_atom": 31}]}, "ground_state": {"method": "r²SCAN", "program": "dft", "energy_above_hull_meV_per_atom": 51}, "notes_on_the_results": {"notes": ["By their coarse meshes of k-points, the list's energies can be several meV off.", "The magnetic order is undecided, since the lowest states are too close to rank with confidence. One of them has a net moment of 1.9 μB per formula unit, and the values are for another. Spins are opposed in all of the Mn–Mn pairs at 3.43 Å. The spins form alternating (101) layers, 3.0 Å apart.", "This is the lowest state found from 11 collinear starts. The list's distances and energies, per Mn, are from rougher runs with fewer k-points, on the structure relaxed from parallel spins. With the two compared states relaxed and with the full k-points, this state lies 2.1 meV per Mn below parallel spins. The list leaves out further states, from +32 up.", "This order ends lower than in the list, after a relaxation that shifts atoms by up to 0.05 Å."]}}